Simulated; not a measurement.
{"formula": "Rb2Sc2PaTe6", "space_group": "C2/m", "property": "effective masses", "method": {"name": "r²SCAN+rVV10 without spin–orbit coupling or phonons, as the bare bands' conductivity masses, averaged over each edge's carriers at 300 K", "program": "The DFT code and BoltzTraP2 26.3.1", "known_error": "We have no test on magnets or on bands as narrow as its holes', whose masses depend strongly on the functional, and whose real carriers often hop as small polarons."}, "notes": ["A carrier's mass is the harmonic mean over directions.", "The distance to the next band is the least at one k-point, among the states within 0.1 eV of the edge.", "A density-of-states mass is that of one band with both spins which would hold as many carriers.", "The moments are held in their order, which a real crystal may have lost at 300 K. Another order, even of nearly the same energy, can halve or double a heavy mass.", "Values are capped at 50 mₑ. A heavier mass is only rough, and the interpolation's noise can make it far too light.", "In reality an actinide's 5f bands are much changed by spin–orbit coupling and by correlation, which are left out, so the figures for any edge that is made of them are only a rough guide.", "Coordinates of k are in the reciprocal axes of the conventional cell.", "The remaining notes are on the crystal's structure and ground state.", "Few compounds of Pa have been made, so a missing competing phase is likelier than usual.", "A partly filled 5f shell has several states in r²SCAN, and a calculation can end in one that is up to 0.1 eV per atom above the lowest, with another gap and another ranking of the magnetic orders.", "With moments on an open 5f shell, the gap in r²SCAN+rVV10 was typically one to two thirds of HSE06's in our tests, both without spin–orbit coupling, which may narrow them.", "With spin–orbit coupling a gap in r²SCAN+rVV10 is usually too narrow, so it needn't be nearer the real one than the gap without.", "r²SCAN+rVV10 can choose the wrong magnetic order, or give one to a crystal that really has none."], "caution": "Some of these results are doubtful; see the notes after them.", "structure": {"cell": {"a": 7.421, "b": 12.916, "c": 8.947, "beta": 105.58}, "sites": [["Rb", "4g", 0, 0.1621, 0], ["Sc", "4h", 0, 0.3325, 0.5], ["Pa", "2c", 0, 0, 0.5], ["Te", "4i", 0.2863, 0, 0.3049], ["Te", "8j", 0.2373, 0.172, 0.6953]], "relaxed_in": "r²SCAN+rVV10", "starting_structure": "a calculated one from the Alexandria database"}, "values": {"electron_mass_mₑ": 1.4, "electron_masses_by_direction_mₑ": {"at 4° from a": 0.96, "along b": 1.4, "at 4° from the normal to the ab plane": 2.4}, "electron_density_of_states_mass_mₑ": 1.9, "effective_density_of_conduction_states_at_300_K_per_cm3": 6.8e+19, "conduction_bottom_at": "zone-boundary point k = (0.5, 0.5, −0.5)", "distance_to_the_next_conduction_band_of_its_spin_eV": 0.02, "distance_to_the_conduction_bottom_of_the_other_spin_eV": 0.08, "hole_mass_mₑ": "over 50", "hole_masses_by_direction_mₑ": {"along a": "over 50", "along b": "over 50", "normal to the ab plane": "over 50"}, "hole_density_of_states_mass_mₑ": 16, "effective_density_of_valence_states_at_300_K_per_cm3": 1.7e+21, "valence_top_at": "Γ", "distance_to_the_next_valence_band_of_its_spin_eV": 0.89, "distance_to_the_valence_top_of_the_other_spin_eV": 0.76}, "ground_state": {"method": "r²SCAN+rVV10", "program": "dft", "energy_above_hull_meV_per_atom": 3, "magnetic_order": "ferromagnetic", "kind_of_order_is_decided_in_this_method": false}, "notes_on_the_results": {"notes": ["Holes, whose edge lies at Γ: 86 mₑ along a, 130 along b and 1400 normal to the ab plane, with a harmonic mean of 150. Their density-of-states mass, that of one band with both spins which would hold as many carriers as all their valleys do, is 16.3 mₑ. At the edge's own wavevector, the next band of its spin lies 0.89 eV lower. Among the states within 0.1 eV of the edge, that vertical distance is no smaller. The other spin's edge lies about 0.76 eV lower.", "HSE06 puts the valence top in the other spin, so the holes' masses may differ from these.", "The gap of these bands, 0.56 eV, is well under HSE06's, 1.69, so their edges may be other states than the real ones, or have other shapes.", "The remaining notes are on the crystal's structure and ground state.", "The ground state's moments on protactinium are the spins alone, without the orbital moments that spin–orbit coupling brings. The real moments on protactinium, and their order, may be quite different, or they may vanish.", "The magnetic order is undecided, since the lowest states are too close to rank with confidence."]}, "run_times": {"this_property": ["r²SCAN+rVV10 single point with band energies, 6 runs (11 atoms, 100 k-points, spin-polarised): from 20 s (bands at 55 k-points) to 1.9 min (bands at 320 k-points) on 16 vCPUs, summing to 6.9 min.", "BoltzTraP2, band interpolation and Boltzmann transport (11 atoms, 10 bands, 569 irreducible k-points): 39 s on 4 vCPUs (AMD EPYC).", "Together these used 1.9 vCPU-hours."]}}